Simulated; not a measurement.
{"formula": "BiSe2", "space_group": "C2/m", "property": "effective masses", "method": {"name": "r²SCAN+rVV10 without spin–orbit coupling or phonons, as the bare bands' conductivity masses, averaged over each edge's carriers at 300 K", "program": "The DFT code and BoltzTraP2 26.3.1", "known_error": "Without spin–orbit coupling, masses in compounds of Tl, Pb, Bi, Po or At can be far off, and in our tests on two lead chalcogenides were about four times the measured ones or more."}, "notes": ["The layers lie in the ab plane.", "A carrier's mass is the harmonic mean over directions.", "The distance to the next band is the least at one k-point, among the states within 0.1 eV of the edge.", "Spin–orbit coupling on its heavy atoms can change the masses markedly.", "Coordinates of k are in the reciprocal axes of the conventional cell.", "The remaining notes are on the crystal's structure and ground state.", "Without spin–orbit coupling, the gap in r²SCAN+rVV10 of a compound of Pb, Bi or Po can be far wider than the real one, as it is in PbTe and Bi₂Te₃.", "With spin–orbit coupling a gap in r²SCAN+rVV10 is usually too narrow, so it needn't be nearer the real one than the gap without."], "caution": "The crystal's structure or ground state is in some doubt; see the notes after the results.", "values": {"electron_mass_mₑ": 0.22, "electron_masses_by_direction_mₑ": {"along b": 0.17, "at 2° from a": 0.21, "at 2° from the normal to the ab plane": 0.32}, "electron_mass_within_layers_mₑ": 0.19, "electron_density_of_states_mass_mₑ": 0.22, "effective_density_of_conduction_states_at_300_K_per_cm3": 2.5e+18, "conduction_bottom_at": "zone-boundary point k = (0, 0, 0.5)", "distance_to_the_next_conduction_band_eV": 1.14, "hole_mass_mₑ": 0.61, "hole_masses_by_direction_mₑ": {"along b": 0.28, "at 10° from [10−1]": 1.0, "at 28° from the normal to the ab plane": 2.2}, "hole_mass_within_layers_mₑ": 0.46, "hole_density_of_states_mass_mₑ": 0.95, "effective_density_of_valence_states_at_300_K_per_cm3": 2.3e+19, "valence_top_at": "Γ", "distance_to_the_next_valence_band_eV": 0.12}, "structure": {"cell": {"a": 15.472, "b": 4.196, "c": 5.863, "beta": 107.83}, "sites": [["Bi", "4i", 0.1324, 0, 0.4329], ["Se", "4i", 0.292, 0, 0.7922], ["Se", "4i", 0.4396, 0, 0.3109]], "relaxed_in": "r²SCAN+rVV10", "starting_structure": "a calculated one from the Alexandria database"}, "ground_state": {"method": "r²SCAN+rVV10", "program": "dft", "energy_above_hull_meV_per_atom": 62, "magnetic_order": "none"}, "notes_on_the_results": {"notes": ["The remaining notes are on the crystal's structure and ground state.", "The crystal's relaxation began in space group P-1 with 6 atoms in the primitive cell, and ended within 0.03 Å of the higher symmetry of space group C2/m.", "Another structure of this formula, one from the Materials Project in space group C2/m too but with its atoms arranged differently, lies 47 meV per atom below the crystal."]}, "run_times": {"this_property": ["r²SCAN+rVV10 single point with band energies, 5 runs (6 atoms, 60 k-points): from 7 s (bands at 268 k-points) to 9 s (bands at 320 k-points) on 16 vCPUs (AMD EPYC), summing to 39 s.", "BoltzTraP2, band interpolation and Boltzmann transport (6 atoms, 4 bands, 689 irreducible k-points): 11 s on 4 vCPUs (Intel Xeon).", "Together these used 11 vCPU-minutes."]}}